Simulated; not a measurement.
{"formula": "LaGaIrO6", "space_group": "P-31c", "property": "magnetic ground state among collinear orders", "method": {"name": "r²SCAN", "program": "dft", "known_error": "On insulators without a U in our tests, it told rightly whether a magnet has a net moment or is an antiferromagnet in 124 of 135, missed measured ordered moments by 0.4 μB on average, and gave an order to 9 of 22 that really have none. Its competing phases and elements may have used one too. Put on one zero, their energies agreed within 0.13 meV per atom in nine of ten, but about one magnetic run in fifty ended in another state."}, "notes": ["The moments are spins alone, and a site's is that within a sphere whose radius is about 0.4 of its atom's shortest bond. That holds only a third to three quarters of a 4d or 5d ion's spin.", "The values with spin–orbit coupling rest on a further run, with no atom moved and the spins started along c. All the others leave it out.", "The magnetic orders were compared without spin–orbit coupling, which is strong on Ir, and can change which is lowest."], "caution": "Some of these results are doubtful; see the notes after them.", "structure": {"cell": {"a": 5.153, "c": 10.382}, "sites": [["La", "2b", 0, 0, 0], ["Ga", "2c", "1/3", "2/3", 0.25], ["Ir", "2d", "2/3", "1/3", 0.25], ["O", "12i", 0.0078, 0.3747, 0.6465]], "relaxed_in": "r²SCAN", "starting_structure": "a calculated one from the Alexandria database"}, "values": {"magnetic_order": "antiferromagnetic", "net_moment_μB_per_formula_unit": 0.0, "site_moments_μB": {"Ir": [1.12, -1.12], "O": [0.16, -0.16]}, "with_spin_orbit": {"sizes_of_spin_moments_μB": {"Ir": 1.05, "O": 0.16}}, "without_it_on_the_same_k_points": {"sizes_of_spin_moments_μB": {"Ir": 1.12, "O": 0.16}}, "list_of_orders": [{"order": "the ground state's order (spins opposed in 2/3 of the Ir–Ir pairs at 5.15 Å and 1/3 at 5.98 Å)", "energy_meV_per_magnetic_atom": -44}, {"order": "spins opposed in 2/3 of the Ir–Ir pairs at 5.15 Å and half at 5.98 Å", "energy_meV_per_magnetic_atom": -42}, {"order": "spins opposed in 2/3 of the Ir–Ir pairs at 5.15 Å and 2/3 at 5.98 Å", "energy_meV_per_magnetic_atom": -40}, {"order": "spins opposed in none of the Ir–Ir pairs at 5.15 Å and all at 5.98 Å", "energy_meV_per_magnetic_atom": -10.3}, {"order": "parallel spins", "energy_meV_per_magnetic_atom": 0}]}, "ground_state": {"method": "r²SCAN", "program": "dft", "energy_above_hull_meV_per_atom": 11}, "notes_on_the_results": {"notes": ["By their coarse meshes of k-points, the list's energies can be several meV off.", "The magnetic order is undecided, since the states that were compared may fill their orbitals differently. The values are for the one that ends lowest. Spins are opposed in 2/3 of the Ir–Ir pairs at 5.15 Å and in 1/3 at 5.98 Å. The spins form (100) layers 1.5 to 3.0 Å apart, two up and two down.", "This is the lowest state found from seven collinear starts. The list's distances and energies, per Ir, are from rougher runs with fewer k-points, on the structure relaxed from parallel spins. With the two compared states relaxed and with the full k-points, this state lies 45 meV per Ir below parallel spins. The list leaves out further states, from −5.2 up.", "This order drops a symmetry axis through the Ir ions, whose partly filled d level can then take a filling of its orbitals that parallel spins may have missed. So its difference from parallel spins may not be a coupling of the spins, and the order is in doubt.", "Without a U, the gap in r²SCAN of a compound with moments on an open d shell can be several times too narrow."]}}